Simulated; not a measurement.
{"formula": "Bi3In4S10", "space_group": "P-1", "property": "Bader charges", "method": {"name": "r²SCAN, with Bader's analysis of the density", "program": "our DFT code", "known_error": "In our tests on over 100 crystals, our DFT code's and VASP's mean charges of an element differed by 0.01 e in the median, and by about 0.3 e at most, in perchlorates, where our DFT code's match a calculation with all the electrons."}, "notes": ["Sites are numbered by element in the order of the structure's list, and are given only where an element's atoms differ by 0.05 e or more.", "A Bader charge is not an oxidation state: in a salt it's usually smaller, and in an alloy it also counts how the atoms share the space.", "Our own script averages the atoms' charges, and gives any maximum of the density on a bond between two like atoms of a non-metal or metalloid to those atoms.", "The values leave out spin–orbit coupling.", "The remaining notes are on the crystal's structure and ground state.", "Without spin–orbit coupling, the gap in r²SCAN of a compound of Pb, Bi or Po can be far wider than the real one, as it is in PbTe and Bi₂Te₃.", "With spin–orbit coupling a gap in r²SCAN is usually too narrow, so it needn't be nearer the real one than the gap without."], "caution": "The crystal's structure or ground state is in some doubt; see the notes after the results.", "structure": {"cell": {"a": 7.705, "b": 11.677, "c": 17.923, "alpha": 82.18, "beta": 89.96, "gamma": 89.96}, "sites": [["Bi", "2i", 0.0764, 0.247, 0.1163], ["Bi", "2i", 0.1242, 0.4443, 0.8117], ["Bi", "2i", 0.1271, 0.3099, 0.3659], ["Bi", "2i", 0.3276, 0.751, 0.8837], ["Bi", "2i", 0.3748, 0.5397, 0.1894], ["Bi", "2i", 0.3763, 0.6893, 0.6342], ["In", "2i", 0.1254, 0.0892, 0.7618], ["In", "2i", 0.125, 0.4026, 0.5798], ["In", "2i", 0.1248, 0.957, 0.4153], ["In", "2i", 0.1286, 0.8754, 0.0598], ["In", "2i", 0.3745, 0.0435, 0.5842], ["In", "2i", 0.375, 0.5993, 0.4199], ["In", "2i", 0.3759, 0.9161, 0.2372], ["In", "2i", 0.3786, 0.1277, 0.9457], ["S", "2i", 0.1198, 0.2622, 0.9715], ["S", "2i", 0.1198, 0.4789, 0.1022], ["S", "2i", 0.1225, 0.0453, 0.2725], ["S", "2i", 0.1244, 0.6678, 0.7405], ["S", "2i", 0.1252, 0.1859, 0.6188], ["S", "2i", 0.125, 0.6173, 0.5235], ["S", "2i", 0.1253, 0.8974, 0.5603], ["S", "2i", 0.1249, 0.9797, 0.9133], ["S", "2i", 0.1261, 0.7807, 0.1971], ["S", "2i", 0.1268, 0.543, 0.3305], ["S", "2i", 0.3686, 0.5193, 0.8976], ["S", "2i", 0.3702, 0.7327, 0.0278], ["S", "2i", 0.3723, 0.9556, 0.7275], ["S", "2i", 0.3753, 0.1028, 0.4391], ["S", "2i", 0.3747, 0.2196, 0.8069], ["S", "2i", 0.3753, 0.3836, 0.4767], ["S", "2i", 0.3765, 0.0178, 0.0863], ["S", "2i", 0.3756, 0.3215, 0.257], ["S", "2i", 0.3763, 0.4563, 0.67], ["S", "2i", 0.3756, 0.8163, 0.3804]], "relaxed_in": "r²SCAN", "starting_structure": "a calculated one from the Materials Project"}, "values": {"mean_charges_e": {"Bi": 1.25, "In": 1.44, "S": -0.95}, "charges_of_unlike_sites_e": {"Bi1": 0.98, "Bi2": 1.37, "Bi3": 1.4, "Bi4": 0.98, "Bi5": 1.35, "Bi6": 1.4, "S1": -0.9, "S2": -0.78, "S3": -0.96, "S4": -0.89, "S5": -0.99, "S6": -1.0, "S7": -1.0, "S8": -1.07, "S9": -0.99, "S10": -0.96, "S11": -0.78, "S12": -0.9, "S13": -0.96, "S14": -1.0, "S15": -0.99, "S16": -1.0, "S17": -1.04, "S18": -0.85, "S19": -0.96, "S20": -0.98}, "mean_basin_volumes_Å3": {"Bi": 24.1, "In": 15.3, "S": 26.6}}, "ground_state": {"method": "r²SCAN", "program": "our DFT code", "energy_above_hull_meV_per_atom": 9, "magnetic_order": "none"}, "notes_on_the_results": {"notes": ["The remaining notes are on the crystal's structure and ground state.", "The crystal's relaxation began in space group P1 with 68 atoms in the primitive cell, and ended within 0.03 Å of the higher symmetry of space group P-1.", "The ground state's band edges weren't searched for again with spin–orbit coupling, so its gap with that may be too wide."]}, "run_times": {"this_property": ["Our DFT code, r²SCAN single point with Bader charges (68 atoms, 30 k-points): 3.2 min on 16 vCPUs (AMD EPYC)."]}}